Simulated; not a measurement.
{"formula": "SrPa2F11", "space_group": "Ibam", "property": "relaxed structure and formation energy", "method": {"name": "r²SCAN", "program": "dft", "known_error": "On compounds of Pa to Cm in our tests, with or without rVV10, it missed over 50 measured formation enthalpies by 0.07 to 0.08 eV per atom and 147 volumes by 2.2% on average. Its competing phases and elements may have used any of our builds. Put on one zero, their energies agreed within 0.13 meV per atom in nine of ten, but about one magnetic run in fifty ended in another state."}, "notes": ["A learned potential took the relaxation's first steps, and DFT finished it. No distortion of lower symmetry was looked for, except any that an order of spins or orbitals brings, so the crystal may be unstable against one.", "The values with spin–orbit coupling rest on a further run, with no atom moved and the spins started along c. All the others leave it out. With Pa to Cm we haven't tested the coupling's effect on the formation energy against measurement, and it can differ much between functionals and between programs.", "The hull is built from a list of measured and predicted phases of these elements, in the same method. Most of those were relaxed by a learned potential and then loosely by DFT, which in a few left the potential's cell as it was.", "In our tests the cohesive energies of Th to Cm missed by up to 1 eV per atom.", "The states at the Fermi level are averaged over about 0.1 eV.", "A label such as F1 counts that element's sites, in the structure's order.", "The formation energy is relative to fcc Sr (ferromagnetic in r²SCAN, unlike the real metal; the moments lower that metal by about 8 meV per Sr atom), tetragonal Pa and F₂ molecules.", "Our list of phases has no other structure of this formula, so none was compared.", "Few compounds of Pa have been made, so a missing competing phase is likelier than usual.", "A partly filled 5f shell has several states in r²SCAN, and a calculation can end in one that is up to 0.1 eV per atom above the lowest, with another gap and another ranking of the magnetic orders.", "The moments on protactinium are the spins alone, without the orbital moment, which opposes the spin and is usually as large or larger. The real moments on protactinium, and their order, may be quite different, or they may vanish.", "Protactinium has no stable isotope, so this crystal is radioactive.", "r²SCAN can give a metal moments that are too large, or that the real one lacks, and can choose the wrong order."], "caution": "Some of these results are doubtful; see the notes after them.", "structure": {"cell": {"a": 8.529, "b": 10.61, "c": 11.46}, "sites": [["Sr", "4a", 0, 0, 0.25], ["Pa", "8j", 0.1467, 0.3185, 0], ["F", "4d", 0.5, 0, 0], ["F", "8j", 0.1295, 0.7142, 0], ["F", "16k", 0.0955, 0.186, 0.136], ["F", "16k", 0.2314, 0.0752, 0.3693]], "relaxed_in": "r²SCAN", "before_relaxation": {"source": "a calculated one from the Alexandria database", "space_group": "Ibam", "cell": {"a": 8.599, "b": 10.671, "c": 11.601}, "sites": [["Sr", "4a", 0, 0, 0.25], ["Pa", "8j", 0.1471, 0.3186, 0], ["F", "4d", 0.5, 0, 0], ["F", "8j", 0.1302, 0.715, 0], ["F", "16k", 0.0949, 0.1865, 0.1352], ["F", "16k", 0.2328, 0.0753, 0.3695]]}}, "values": {"formation_energy_eV_per_atom": -4.137, "energy_above_hull_meV_per_atom": 18, "cohesive_energy_eV_per_atom": 5.87, "band_gap_eV": 0.0, "states_at_fermi_level_per_eV_per_atom": 0.56, "unenhanced_sommerfeld_coefficient_mJ_per_K2_per_mol_of_atoms": 1.33, "density_g_per_cm3": 4.86, "volume_Å3_per_atom": 18.52, "magnetic_order": "ferromagnetic", "kind_of_order_is_decided_in_this_method": false, "net_moment_μB_per_formula_unit": 1.0, "formation_energy_with_spin_orbit_eV_per_atom": -4.149, "band_gap_with_spin_orbit_eV": 0.0, "states_at_fermi_level_with_spin_orbit_per_eV_per_atom": 0.58, "dimensions_of_bonding": 3, "is_polar": false, "nearest_neighbours_Å": {"Pa–F": 2.14, "Sr–F": 2.5}, "neighbours": {"Sr": "8 F (4 at 2.50 and 4 at 2.53 Å) [SrF₈ square antiprism]", "Pa": "7 F at 2.14 to 2.38 Å", "F1": "2 Pa at 2.30 Å (180° apart)", "F2": "2 Pa at 2.21 and 2.38 Å (158° apart)", "F3": "1 Pa at 2.14 Å and 1 Sr at 2.50 Å", "F4": "1 Pa at 2.14 Å and 1 Sr at 2.53 Å"}, "lowest_mixture_of_other_formulas": [{"formula": "Pa2F9", "space_group": "I-43m", "share_of_atoms": 0.491, "formation_energy_eV_per_atom": -4.128, "structure_is_by_analogy": true}, {"formula": "Sr5Pa3F22", "space_group": "P2_12_12", "share_of_atoms": 0.268, "formation_energy_eV_per_atom": -4.217, "structure_is_by_analogy": true}, {"formula": "SrPaF7", "space_group": "P2_1/m", "share_of_atoms": 0.241, "formation_energy_eV_per_atom": -4.139, "structure_is_by_analogy": true}], "energy_above_that_mixture_meV_per_atom": 18}, "notes_on_the_results": {"notes": ["Through its 8 F, Sr shares corners with 8 Pa. Through its 7 F, Pa shares corners with 4 Sr and 3 Pa.", "The relaxed crystal is itself among the listed phases, one from Alexandria.", "The magnetic order is undecided, since the lowest states are too close to rank with confidence.", "Any gap is under 0.05 eV. Its Fermi level lies less than 0.1 eV above a gap of about 4.9 eV, with 2 electrons between them for every 28 atoms, and less than 0.1 eV below a gap of about 0.7 eV, with 2 holes between them for every 28 atoms. r²SCAN puts the filled 5f levels of protactinium too high and the empty ones too low, which can close a gap, and then makes its magnetic order unreliable. Such salts are usually insulators, so the real crystal may well have a gap."]}, "run_times": {"relaxation_and_ground_state": ["The learned potential PET-MAD, first guess at the structure, which DFT may not use (28 atoms): 11 s on 4 vCPUs (AMD EPYC).", "r²SCAN single point (28 atoms, 3×3×3 k-mesh, spin-polarised): 53 s on 4 vCPUs (Intel Xeon).", "r²SCAN single point, 14 runs: from 15 s (28 atoms, 72 k-points, light settings) to 2.4 min (112 atoms, 16 k-points, spin-polarised, light settings) on 16 vCPUs (Intel Xeon), summing to 11 min.", "r²SCAN relaxation (28 atoms, 96 k-points, spin-polarised, 6 steps): 97 s on 16 vCPUs (Intel Xeon).", "r²SCAN single point with band energies, 2 runs (28 atoms, 192 k-points, spin-polarised): 97 s (bands at 90 k-points) and 98 s (bands at 23 k-points) on 16 vCPUs (Intel Xeon).", "r²SCAN single point with density of states (28 atoms, 45 k-points, 360-point k-mesh for the density of states, spin-polarised): 68 s on 16 vCPUs (Intel Xeon).", "r²SCAN+SOC single point with density of states (28 atoms, 45 k-points, 360-point k-mesh for the density of states): 21 min on 16 vCPUs (Intel Xeon).", "Together these used 10 vCPU-hours."]}}